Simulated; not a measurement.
{"formula": "BaMnSb2", "space_group": "I4/mmm", "property": "pair of antisites", "of": {"defect": "two of Ba, Mn and Sb on each other's sites", "charge": 0}, "method": {"name": "r²SCAN+rVV10 supercell, relaxed in a fixed cell", "program": "dft", "known_error": "It wasn't checked against measurement; in our tests larger cells changed it by up to 0.52 eV, and may change it by more where the two atoms aren't neighbours or leave their sites."}, "notes": ["An element's sites are numbered in the order in which the structure lists them.", "The values leave out spin–orbit coupling.", "The remaining notes are on the crystal's structure and ground state.", "A real form can lie above another if it is made at high pressure or temperature. DFT can also misrank two forms, as r²SCAN puts rutile above anatase, and hcp Co above bcc.", "r²SCAN+rVV10 can give a metal moments that are too large, or that the real one lacks, and can choose the wrong order."], "caution": "The crystal's structure or ground state is in some doubt; see the notes after the results.", "values": {"energy_to_exchange_two_nearby_atoms_eV": null}, "structure": {"cell": {"a": 4.45, "c": 24.532}, "sites": [["Ba", "4e", 0, 0, 0.1131], ["Mn", "4d", 0, 0.5, 0.25], ["Sb", "4c", 0, 0.5, 0], ["Sb", "4e", 0, 0, 0.3163]], "relaxed_in": "r²SCAN+rVV10", "starting_structure": "a calculated one from the Materials Project"}, "ground_state": {"method": "r²SCAN+rVV10", "program": "dft", "energy_above_hull_meV_per_atom": 10, "magnetic_order": "antiferromagnetic"}, "notes_on_the_results": {"notes": ["Its energy isn't settled. The crystal itself has a lower form, into which the defect lets it relax. With both atoms back on their own sites, the supercell of 80 atoms relaxes to 7 meV per atom under the crystal, or 0.57 eV in all. There Sb has moved furthest, by 0.25 Å, and to within 0.1 Å the space group is Imm2. In a metal, so small a gain may come from the sampling of k-points. A pair that lies 0.99 eV above the cheapest fails a check. The crystal itself has a lower form, into which the defect lets it relax. With both atoms back on their own sites, the supercell of 80 atoms relaxes to 7 meV per atom under the crystal, or 0.57 eV in all. There Sb has moved furthest, by 0.25 Å, and to within 0.1 Å the space group is Pmmn. In a metal, so small a gain may come from the sampling of k-points. In a supercell of 80 atoms that repeats every 10.0 Å, the calculation gave 3.61 eV for the exchange of Mn–Sb1 (6.13 Å). The swap is set against the supercell relaxed without it, which lies 0.57 eV under the undistorted crystal. The cell's net moment changed by 8.61 μB. A lone swap's energy in this crystal may be very different, so nothing here counts as a value. A learned potential (PET-OMat) finds the crystal itself ready to distort, as DFT does, so DFT started from the undistorted crystal. Other minima weren't looked for, and one may be lower. Mn–Sb2 (2.76 Å), Ba–Mn (4.03 Å) and Ba–Sb2 (3.59 Å) don't count, since on relaxing one of the two atoms goes back to its own site. But the exchange of Mn–Sb2 (2.76 Å) then leaves another defect, with an atom of Mn 5.0 Å from the nearest Mn site. That takes only about 0.9 eV, on the relaxation's k-points and with no further check, so the crystal may disorder more easily than its swap suggests.", "The remaining notes are on the crystal's structure and ground state.", "The crystal lies 10 meV per atom above another structure of this formula, one from our own calculations in space group Imm2.", "The ground state's bands, in r²SCAN+rVV10, touch or overlap only slightly, and that functional can close a real gap."]}, "run_times": {"this_property": ["The learned potential PET-OMat, relaxations of a supercell with an antisite pair, 2 runs (80 atoms): 33 s (6 defect positions) and 40 s (3 defect positions) on 16 vCPUs.", "r²SCAN+rVV10 relaxation in a fixed cell, 12 runs (80 atoms, 9 k-points, spin-polarised): from 1.9 min (2 steps) to 23 min (12 steps) on 16 vCPUs (AMD EPYC), summing to 2.2 h.", "r²SCAN+rVV10 single point, 7 runs (spin-polarised): from 2.0 min to 3.3 min (both of those: 80 atoms, 9 k-points) on 16 vCPUs (AMD EPYC), summing to 18 min.", "r²SCAN+rVV10 single point (16 atoms, 45 k-points, spin-polarised): 34 s on 4 vCPUs (AMD EPYC).", "r²SCAN+rVV10 single point, 5 runs (80 atoms, 60 k-points, spin-polarised): 6.5 to 12 min each on 32 vCPUs (Intel Xeon), summing to 49 min.", "Together these used 67 vCPU-hours.", "Its runs, timed or not, include those on the perfect crystal."]}}